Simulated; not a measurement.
{"formula": "Ag4SeS", "space_group": "I4_1md", "property": "Bader charges", "method": {"name": "r²SCAN+rVV10, with Bader's analysis of the density", "program": "our DFT code", "known_error": "In our tests on over 100 crystals, our DFT code's and VASP's mean charges of an element differed by 0.01 e in the median, and by about 0.3 e at most, in perchlorates, where our DFT code's match a calculation with all the electrons."}, "notes": ["Sites are numbered by element in the order of the structure's list, and are given only where an element's atoms differ by 0.05 e or more.", "A Bader charge is not an oxidation state: in a salt it's usually smaller, and in an alloy it also counts how the atoms share the space.", "Our own script averages the atoms' charges, and gives any maximum of the density on a bond between two like atoms of a non-metal or metalloid to those atoms.", "The remaining notes are on the crystal's structure and ground state.", "r²SCAN+rVV10 puts Cu's and Ag's filled d levels too high, so such a compound's gap is typically 0.6 to 1.1 eV too narrow, and can close."], "caution": "The crystal's structure or ground state is in some doubt; see the notes after the results.", "values": {"mean_charges_e": {"Ag": 0.31, "Se": -0.53, "S": -0.72}, "charges_of_unlike_sites_e": {"Ag1": 0.28, "Ag2": 0.35}, "mean_basin_volumes_Å3": {"Ag": 21.9, "Se": 25.8, "S": 24.4}}, "structure": {"cell": {"a": 5.972, "c": 15.477}, "sites": [["Ag", "8b", 0, 0.2519, 0], ["Ag", "8b", 0, 0.2479, 0.4261], ["Se", "4a", 0, 0, 0.8753], ["S", "4a", 0, 0, 0.3009]], "relaxed_in": "r²SCAN+rVV10", "starting_structure": "a calculated one from the Alexandria database"}, "ground_state": {"method": "r²SCAN+rVV10", "program": "our DFT code", "energy_above_hull_meV_per_atom": 125, "magnetic_order": "none"}, "notes_on_the_results": {"notes": ["The remaining notes are on the crystal's structure and ground state.", "The crystal's relaxation moved far from the starting structure.", "Another structure of this formula, one from OQMD in space group P2, lies 88 meV per atom below the crystal."]}, "run_times": {"this_property": ["Our DFT code, r²SCAN+rVV10 single point with Bader charges (12 atoms, 147 k-points): 41 s on 4 vCPUs (AMD EPYC)."]}}